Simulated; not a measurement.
{"formula": "Dy2Tc2O7", "space_group": "Fd-3m", "property": "electronic permittivity and Born charges", "method": {"name": "HSE06 perturbation theory, with the ions held, on the structure from r²SCAN, in its magnetic order and averaged over that order's domains", "program": "our DFT code", "known_error": "In our tests of HSE06 on 15 magnetic insulators, beside four in which it gave no value or didn't finish, the electronic permittivity was typically 6% from the measured one, and no crystal's mean error was much over 10%, except in two compounds of Eu, whose values were 20 and 51% too high, but no tested crystal had 4f in the core or had a moment on a 4d or 5d metal."}, "notes": ["The indices and the reflectance, at normal incidence, hold well below the gap and above the vibrations, and the polarisability is by Clausius and Mossotti's relation.", "Tensors have x along a and y in the plane of a and b, and a Born tensor is that of the atom at its site's listed position, with a row for each direction of the field. An element's sites are numbered in the structure's order.", "The structure's stability wasn't tested in HSE06.", "The remaining notes are on the crystal's structure and ground state.", "Dy is calculated as trivalent, with its 4f electrons held in the core, so their moment and levels are left out. Its PAW file is pslibrary's, regenerated with an added f projector that was set by agreement with VASP.", "r²SCAN can choose the wrong magnetic order, or give one to a crystal that really has none."], "caution": "Some of these results are doubtful; see the notes after them.", "values": {"electronic_permittivity": 5.26, "refractive_index": 2.29, "principal_refractive_indices": [2.293, 2.293, 2.293], "birefringence": 0.0, "reflectance_below_the_gap": 0.154, "electronic_polarisability_Å3_per_formula_unit": 18.6, "electronic_permittivity_tensor": [[5.26, 0, 0], [0, 5.26, 0], [0, 0, 5.26]], "born_charges_e": [{"site": "Dy", "mean": 3.95, "tensor": [[3.95, 0.01, 0.01], [0.01, 3.95, 0.01], [0.01, 0.01, 3.95]]}, {"site": "Tc", "mean": 5.24, "tensor": [[5.24, -0.38, -0.38], [-0.38, 5.24, -0.38], [-0.38, -0.38, 5.24]]}, {"site": "O1", "mean": -2.65}, {"site": "O2", "mean": -2.62, "tensor": [[-2.09, 0, 0], [0, -2.89, -1.33], [0, -1.33, -2.89]]}]}, "structure": {"origin_choice": 2, "cell": {"a": 10.21}, "sites": [["Dy", "16c", 0, 0, 0], ["Tc", "16d", 0.5, 0.5, 0.5], ["O", "8a", 0.125, 0.125, 0.125], ["O", "48f", 0.4132, 0.125, 0.125]], "relaxed_in": "r²SCAN", "starting_structure": "a calculated one from the Materials Project"}, "ground_state": {"method": "r²SCAN", "program": "our DFT code", "energy_above_hull_meV_per_atom": 0, "magnetic_order_without_4f_moments": "antiferromagnetic"}, "notes_on_the_results": {"notes": ["The field's k-mesh was a little too coarse. So HSE06's response is corrected by half of the change that PBEsol+U shows from that mesh to a converged one, since HSE06's electronic permittivity changed by about that share in our tests. Uncorrected, the mean electronic permittivity is 5.18.", "Where the gap without exact exchange is narrow or closed, as it is here, HSE06's electronic permittivity can be far off.", "The remaining notes are on the crystal's structure and ground state.", "In its magnetic order, a distortion shifts atoms by up to 0.01 Å, which is averaged out in the structure that is given.", "Without a U, the gap in r²SCAN of a compound with moments on an open d shell can be several times too narrow."]}, "run_times": {"this_property": ["Our DFT code, HSE06 single point (44 atoms, 8 k-points, spin-polarised): 6.0 min on 16 vCPUs (AMD EPYC).", "Our DFT code, HSE06 DFPT permittivity and Born charges with their ground state (44 atoms, 8 k-points, spin-polarised): 29 min on 32 vCPUs (AMD EPYC).", "Our DFT code, PBEsol+U single point (44 atoms, 36 k-points, spin-polarised): 71 s on 4 vCPUs (AMD EPYC).", "Our DFT code, PBEsol+U single point (44 atoms, 72 k-points, spin-polarised): 33 s on 16 vCPUs (AMD EPYC).", "Our DFT code, PBEsol+U single point with band energies, 2 runs (44 atoms, 72 k-points, spin-polarised): 44 s (bands at 6 k-points) and 89 s (bands at 29 k-points) on 16 vCPUs (AMD EPYC).", "Our DFT code, PBEsol+U DFPT permittivity and Born charges with their ground state (44 atoms, 8 k-points, spin-polarised): 3.2 min on 16 vCPUs (AMD EPYC).", "Our DFT code, PBEsol+U DFPT permittivity and Born charges with their ground state (44 atoms, 36 k-points, 144-point k-mesh for the field's response in a reduced basis, spin-polarised): 8.4 min on 32 vCPUs (AMD EPYC).", "Together these used 23 vCPU-hours."]}}